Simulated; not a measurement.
{"formula": "Na2ErPuO6", "space_group": "R-3", "property": "magnetic ground state among collinear orders", "method": {"name": "r²SCAN", "program": "our DFT code", "known_error": "On compounds of Ce, Yb and the actinides in our tests, it told rightly whether a magnet has a net moment or is an antiferromagnet in 29 of 41, and gave moments to 30 of 43 that have no magnetic order."}, "notes": ["The moments are spins alone, and a site's is that within a sphere whose radius is about 0.4 of its atom's shortest bond.", "The values with spin–orbit coupling rest on a further run, with no atom moved and the spins started along c. All the others leave it out. That run, and the one without it on the same k-points, are VASP's in r²SCAN, since our DFT code can't add it with our PAW files that hold 4f electrons in the core. VASP's hold them there too. A small change in an actinide's spin doesn't show that the coupling matters little.", "Er is calculated as trivalent, with its 4f electrons held in the core, so their moment and levels are left out. Its PAW file is pslibrary's, regenerated with an added f projector that was set by agreement with VASP.", "A partly filled 5f shell has several states in r²SCAN, and a calculation can end in one that is up to 0.1 eV per atom above the lowest, with another gap and another ranking of the magnetic orders.", "The moments on plutonium are the spins alone, without the orbital moment, which opposes the spin and is usually as large or larger. The real moments on plutonium, and their order, may be quite different, or they may vanish.", "r²SCAN puts the filled 5f levels of plutonium too high and the empty ones too low, so the real gap may be much wider than r²SCAN's, as it was by 1.5 to 2 eV in our tests of three dioxides.", "With spin–orbit coupling a gap in r²SCAN is usually too narrow, so it needn't be nearer the real one than the gap without.", "The ground state's values with spin–orbit coupling are our DFT code's without it, plus the changes that VASP finds in r²SCAN, since our DFT code can't add it with our PAW files that hold 4f electrons in the core."], "caution": "Some of these results are doubtful; see the notes after them.", "structure": {"cell": {"a": 5.745, "c": 14.215}, "sites": [["Na", "6c", 0, 0, 0.2613], ["Er", "3a", 0, 0, 0], ["Pu", "3b", 0, 0, 0.5], ["O", "18f", 0.0235, 0.419, 0.2479]], "relaxed_in": "r²SCAN", "starting_structure": "a calculated one from the Alexandria database"}, "values": {"magnetic_order_without_4f_moments": "antiferromagnetic", "kind_of_order_is_decided_in_this_method": true, "net_moment_without_4f_moments_μB_per_formula_unit": 0.0, "site_moments_without_4f_moments_μB": {"Pu": [1.16, -1.16], "O": [0.06, -0.06]}, "with_spin_orbit": {"sizes_of_spin_moments_without_4f_moments_μB": {"Pu": 1.09}, "net_spin_moment_without_4f_moments_μB_per_formula_unit": 0.06}, "without_it_on_the_same_k_points": {"sizes_of_spin_moments_without_4f_moments_μB": {"Pu": 1.15}, "net_spin_moment_without_4f_moments_μB_per_formula_unit": 0.0}, "list_of_orders": [{"order": "the ground state's order (spins opposed in 2/3 of the Pu–Pu pairs at 5.74 Å and 1/3 at 5.78 Å)", "energy_meV_per_magnetic_atom": -1.9}, {"order": "spins opposed in none of the Pu–Pu pairs at 5.74 Å and all at 5.78 Å", "energy_meV_per_magnetic_atom": -1.8}, {"order": "parallel spins", "energy_meV_per_magnetic_atom": 0}, {"order": "spins opposed in 2/3 of the Pu–Pu pairs at 5.74 Å and 2/3 at 5.78 Å", "energy_meV_per_magnetic_atom": 0.3}]}, "ground_state": {"method": "r²SCAN", "program": "our DFT code", "energy_above_hull_meV_per_atom": 32}, "notes_on_the_results": {"notes": ["By their coarse meshes of k-points, the list's energies can be several meV off.", "Spins are opposed in 2/3 of the Pu–Pu pairs at 5.74 Å and in 1/3 at 5.78 Å. The spins form alternating (101) layers, 4.7 Å apart.", "This is the lowest state found from five collinear starts. The list's distances and energies, per Pu, are from rougher runs with fewer k-points, on the structure relaxed from parallel spins. With the full k-points, and relaxed only where that promised a gain, this state lies 1.8 meV per Pu below parallel spins. Relaxing this order promised next to no gain, so its structure is the one to which the parallel start relaxed. The list leaves out the state without moments, which lies at +698.", "The ground state's band edges weren't searched for again with spin–orbit coupling, so its gap with that may be too wide."]}}